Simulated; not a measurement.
{"formula": "SnAs", "space_group": "Fm-3m", "property": "orbital make-up of the electronic states", "method": {"name": "r²SCAN, with Löwdin's projections of the states", "program": "our DFT code", "known_error": "In our tests on 61 crystals, our DFT code and VASP agreed within 0.05 eV on a centre and 1 point on a share nine times in ten, but another choice of orbitals often changes a share by 10 to 60% of itself, and typically moves a centre by 0.1 eV, or by 0.3 for an early metal's d and 0.7 for a metal's p."}, "notes": ["Our DFT code projects the states on free atoms' orbitals, made orthogonal by Löwdin's method, and our own script averages over energy, so counts and shares are approximate.", "A shell's centre is the mean energy of the middle 80% of its filled states, over all its element's atoms, and its marks are the means around their 10% and 90% points. Its count includes its share of the bonds, so a formally empty shell has one too.", "Energies are from the Fermi level, and states are counted down to −17 eV. A shell may have gaps between its marks, so its centre is a mean and needn't be a level. Weight in a distant band can pull a mark far out, and the centre too.", "Densities of states are of both spins, and are converged to about 5%, except beside narrow peaks and in dips. Those at the Fermi level are averaged over about 0.1 eV, so beside a steep edge they take in its tail.", "The rest of the states lies in shells that aren't named, such as most elements' outer s, or in no orbital, as between the atoms.", "These states are calculated without spin–orbit coupling, which would split Sn 5p.", "The remaining notes are on the crystal's structure and ground state.", "A real form can lie above another if it is made at high pressure or temperature. DFT can also misrank two forms, as r²SCAN puts rutile above anatase, and hcp Co above bcc."], "values": {"filled_shells": {"Sn 5s": {"electrons_per_atom": 1.6, "centre_eV": -6.87, "lower_mark_eV": -11.1, "upper_mark_eV": -1.8}, "Sn 5p": {"electrons_per_atom": 2.1, "centre_eV": null, "lower_mark_eV": null, "upper_mark_eV": -1.1}, "As 4s": {"electrons_per_atom": 1.7, "centre_eV": -10.85, "lower_mark_eV": -12.6, "upper_mark_eV": -5.1}, "As 4p": {"electrons_per_atom": 3.6, "centre_eV": -3.27, "lower_mark_eV": -7.4, "upper_mark_eV": -1.0}}, "states_at_the_fermi_level_per_eV_per_atom": 0.31, "mean_states_per_eV_per_atom_in_ranges_from_the_fermi_level": {"−1.5 to 0 eV": 0.43, "−0.3 to 0 eV": 0.29, "0 to 0.3 eV": 0.36, "0 to 1.5 eV": 0.34}, "shares_at_the_fermi_level_percent": {"As 4p": 41, "Sn 5p": 31, "Sn 5s": 21, "As 4s": 4, "the rest": 3}, "states_at_the_fermi_level_per_eV_per_atom_of_its_element": {"Sn 5s": 0.13, "Sn 5p": 0.19, "As 4s": 0.024, "As 4p": 0.25}}, "structure": {"cell": {"a": 5.75}, "sites": [["Sn", "4a", 0, 0, 0], ["As", "4b", 0.5, 0.5, 0.5]], "relaxed_in": "r²SCAN", "starting_structure": "a calculated one from the Materials Project"}, "ground_state": {"method": "r²SCAN", "program": "our DFT code", "energy_above_hull_meV_per_atom": 29, "magnetic_order": "none"}, "notes_on_the_results": {"notes": ["Part of Sn 5p lies far down, among the s bands, which pull its lower mark down to −11.7 eV, and can pull its centre too, which comes out at −4.34 eV, so neither is given as a value.", "Within 1.5 eV of the Fermi level the density of states, per eV and atom and averaged over about 0.1 eV, is highest (0.59) at +0.50 eV. It stays above half of that from −0.18 to +1.08 eV. Within 1.5 eV of the Fermi level it is lowest (0.090) at +1.35 eV.", "The remaining notes are on the crystal's structure and ground state.", "The crystal lies 29 meV per atom above another structure of this formula, one built by analogy with a form of GeAs, in space group C2/m."]}, "run_times": {"this_property": ["Our DFT code, r²SCAN single point with density of states (2 atoms, 11×11×11 k-mesh, 20×20×20 k-mesh for the density of states): 7 s on 4 vCPUs (Intel Xeon)."]}}